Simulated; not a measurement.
{"series": "Films of Co(0001) between two crystals of Rh(111)", "what_changes": "the film's thickness", "about": "These values are gathered from the members' own records, and the series may have further members that aren't given here. A pair of members is compared in the methods that have both. The methods disagree on it if two put it in opposite orders, each by more than any stated margin, and it's otherwise too close to tell if one is within that margin. Signs are counted likewise. A percentage is null where the mean size is within the margin. Agreement between methods doesn't show that they're right.", "quantities": [{"quantity": "the specific resistance at 300 K, in fΩ m²", "methods_and_checks": ["Landauer transmission at zero bias between perfect leads, by plane-wave DFT, with every method on one structure. The value is 1/G − (1/G₁ + 1/G₂)/2, where G₁ and G₂ are the ballistic conductances of the two leads alone. This method missed its lab check. On sharp joins of 27 pairs of elemental metals, the main method differed from the resistances measured in cold, mostly sputtered multilayers by a factor of 1.8 on average, with 16 too high, and several off by over threefold. A magnet counted by a quarter of the sum of its two spins' resistances. Without the 4 pairs that mix most in those samples the mean factor was 1.6. Where two pairs' measurements differ by over 75%, it ordered them rightly 83% of the time. Through a layer of h-BN it was many orders of magnitude under the one measurement, whose transferred sheet may not have been in clean contact. We found no usable measurement for a conducting liner, a residue or a compound's join."], "members": [{"member": "1 atomic plane of Co(0001)"}, {"member": "2 atomic planes of Co(0001)"}, {"member": "4 atomic planes of Co(0001)"}]}, {"quantity": "the work of adhesion (the least, where several interfaces were parted), in J/m²", "methods_and_checks": ["Plane-wave DFT, at 0 K, with the other methods as single points. Works of adhesion missed our lab check, on 12 similar pairs, nearly all with Cu. Clean cells at 0 K differed from the measurements, most of which were made hot, by 99% of their size on average (10 too high)."], "members": [{"member": "1 atomic plane of Co(0001)"}, {"member": "2 atomic planes of Co(0001)"}, {"member": "4 atomic planes of Co(0001)"}]}]}